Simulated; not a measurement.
{"formula": "KAgHfF6", "space_group": "P312", "property": "refractive index and optical absorption", "method": {"name": "r²SCAN by independent particles, moved to HSE06's gap, without excitons, local fields, phonons or spin–orbit coupling", "program": "dft", "known_error": "In our tests on 54 crystals with direct gaps over 1.2 eV, it missed the refractive index measured below the gap by 3% on average, while Abbe numbers were about a quarter too high, and absorption near the edge was often only half the measured."}, "notes": ["The onsets rest on HSE06's gap, which is too narrow in such halides, and leave out excitons, which lower a real edge and so take back part of that error. In our tests on five, that gap lay from 1.5 eV under the measured edge of absorption to 0.3 above it.", "The remaining notes are on the crystal's structure and ground state.", "r²SCAN puts Cu's and Ag's filled d levels too high, so such a compound's gap is typically 1 to 2 eV too narrow, and can close.", "With spin–orbit coupling a gap in r²SCAN is usually too narrow, so it needn't be nearer the real one than the gap without."], "caution": "Some of these results are doubtful; see the notes after them.", "values": {"refractive_index_at_long_wavelengths": 1.44, "electronic_permittivity": 2.09, "refractive_index_at_589_nm": 1.45, "refractive_index_at_589_nm_by_polarisation": {"across c": 1.46, "along c": 1.44}, "birefringence_at_long_wavelengths": 0.02, "birefringence_at_589_nm": 0.021, "abbe_number": 80, "onset_of_direct_absorption_at_1_per_μm_eV": 7.59, "onset_above_band_gap_eV": 2.23, "onset_of_direct_absorption_at_10_per_μm_eV": 7.67, "direct_absorption_at_589_nm_per_μm": 0, "efficiency_of_an_ideal_solar_cell_0.5_μm_thick_by_direct_absorption_percent": 0.0}, "structure": {"cell": {"a": 6.039, "c": 5.23}, "sites": [["K", "1a", 0, 0, 0], ["Ag", "1d", "1/3", "2/3", 0.5], ["Hf", "1f", "2/3", "1/3", 0.5], ["F", "6l", 0.3932, 0.0561, 0.715]], "relaxed_in": "r²SCAN", "starting_structure": "a calculated one from the Alexandria database"}, "ground_state": {"method": "r²SCAN", "program": "dft", "energy_above_hull_meV_per_atom": 50, "magnetic_order": "none"}, "notes_on_the_results": {"notes": ["Every transition is moved up by 1.55 eV, which makes the least direct gap 5.38 eV, as in HSE06. The band gap in HSE06 is 5.36 eV, and without phonons nothing is absorbed between the two.", "The transition across r²SCAN's least direct gap, at Γ, is weak: its Kane energy 2|p|²/m is 0.02 eV, as a mean over polarisations (0.03 across c and 0.00 along c). That is summed over the 2 transitions within about 0.03 eV of the lowest. The first transition at that point whose mean Kane energy is 1 eV or more lies 3.03 eV higher.", "Direct absorption that is under 1 per μm, but can still matter in a thick piece, begins at the least direct gap of 5.38 eV.", "The polarisations' onsets lie close together: their spread, from where one reaches 1 per μm to where all do, is 0.02 eV.", "Up to 12 eV, the mean ε₂, smoothed by 0.1 eV, has peaks of 0.31 at 7.7 eV, 1.2 at 9.5 eV and 4.0 at 11.0 eV.", "Spin–orbit coupling, which is left out, narrows the least direct gap by 0.10 eV, and may move the onsets by as much."]}, "run_times": {"this_property": ["HSE06 single point with band energies (9 atoms, 36 k-points, bands at 2 k-points): 12 s on 16 vCPUs (AMD EPYC).", "r²SCAN single point with independent-particle optics (9 atoms, 150 k-points, 87 bands, k·p interpolation between the k-points): 34 s on 4 vCPUs (AMD EPYC).", "r²SCAN single point with independent-particle optics (9 atoms, 150 k-points, 1 k-point for the optics, 24 empty bands): 12 s on 4 vCPUs (AMD EPYC).", "Together these used 6.3 vCPU-minutes."]}}